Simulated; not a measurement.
{"formula": "NbPt8Zn2", "space_group": "C2/m", "property": "relaxed structure and formation energy", "method": {"name": "r²SCAN", "program": "our DFT code", "known_error": "On alloys and other crystals with few anions or none in our tests, it missed measured formation enthalpies by 0.05 eV per atom and volumes by 1.5% on average. Its competing phases and elements may have used any of our builds. Put on one zero, their energies agreed within 0.13 meV per atom in nine of ten, but about one magnetic run in fifty ended in another state."}, "notes": ["A learned potential took the relaxation's first steps, and DFT finished it. No distortion of lower symmetry was looked for, except any that an order of spins or orbitals brings, so the crystal may be unstable against one.", "The values with spin–orbit coupling rest on a further run, with no atom moved. All the others leave it out. In our tests on six compounds, our DFT code and VASP differed by 0.01 eV per atom on average in the coupling's effect on the formation energy.", "The hull is built from a list of measured and predicted phases of these elements, in the same method. Most of those were relaxed by a learned potential and then loosely by DFT, which in a few left the potential's cell as it was.", "In our tests the cohesive energies of 22 transition metals missed by 0.4 eV per atom on average, and a compound carries its elements' errors in proportion.", "The states at the Fermi level are averaged over about 0.1 eV.", "A label such as Pt1 counts that element's sites, in the structure's order.", "The formation energy is relative to bcc Nb, fcc Pt and hcp Zn.", "Our list of phases has no other structure of this formula, so none was compared."], "structure": {"cell": {"a": 14.071, "b": 3.967, "c": 6.245, "beta": 107.29}, "sites": [["Nb", "2a", 0, 0, 0], ["Pt", "4i", 0.0979, 0, 0.453], ["Pt", "4i", 0.1822, 0, 0.9255], ["Pt", "4i", 0.3619, 0, 0.8137], ["Pt", "4i", 0.4541, 0, 0.2748], ["Zn", "4i", 0.2778, 0, 0.3623]], "relaxed_in": "r²SCAN", "before_relaxation": {"source": "a calculated one from the Alexandria database", "space_group": "C2/m", "cell": {"a": 14.194, "b": 3.996, "c": 6.305, "beta": 107.17}, "sites": [["Nb", "2a", 0, 0, 0], ["Pt", "4i", 0.097, 0, 0.4532], ["Pt", "4i", 0.1823, 0, 0.9242], ["Pt", "4i", 0.3624, 0, 0.8144], ["Pt", "4i", 0.4542, 0, 0.2744], ["Zn", "4i", 0.2772, 0, 0.3621]]}}, "values": {"formation_energy_eV_per_atom": -0.484, "energy_above_hull_meV_per_atom": 84, "cohesive_energy_eV_per_atom": 5.47, "band_gap_eV": 0.0, "states_at_fermi_level_per_eV_per_atom": 0.73, "unenhanced_sommerfeld_coefficient_mJ_per_K2_per_mol_of_atoms": 1.73, "density_g_per_cm3": 17.8, "volume_Å3_per_atom": 15.13, "magnetic_order": "none", "formation_energy_with_spin_orbit_eV_per_atom": -0.464, "band_gap_with_spin_orbit_eV": 0.0, "states_at_fermi_level_with_spin_orbit_per_eV_per_atom": 0.69, "dimensions_of_bonding": 3, "is_polar": false, "nearest_neighbours_Å": {"Pt–Zn": 2.66, "Nb–Pt": 2.74}, "neighbours": {"Nb": "12 Pt at 2.74 to 2.82 Å [cuboctahedron]", "Pt1": "3 Zn (2 at 2.67 and 1 at 2.75 Å), 1 Nb at 2.75 Å and 8 Pt at 2.75 to 2.98 Å [cuboctahedron]", "Pt2": "3 Zn (1 at 2.66 and 2 at 2.84 Å), 8 Pt at 2.72 to 2.83 Å and 1 Nb at 2.74 Å [cuboctahedron]", "Pt3": "3 Zn (1 at 2.71 and 2 at 2.78 Å), 7 Pt at 2.75 to 2.82 Å and 2 Nb at 2.78 Å [cuboctahedron]", "Pt4": "1 Zn at 2.69 Å, 9 Pt at 2.72 to 2.85 Å and 2 Nb at 2.82 Å [cuboctahedron]", "Zn": "10 Pt at 2.66 to 2.84 Å and 2 Zn at 2.88 Å [cuboctahedron]"}, "shortest_distances_of_other_pairs_Å": {"Nb–Zn": 3.89, "Nb–Nb": 3.97}, "lowest_mixture_of_other_formulas": [{"formula": "NbPt9Zn2", "space_group": "P4/mmm", "share_of_atoms": 0.545, "formation_energy_eV_per_atom": -0.529, "structure_is_from": "Alexandria"}, {"formula": "NbPt6Zn", "space_group": "P4/mmm", "share_of_atoms": 0.364, "formation_energy_eV_per_atom": -0.609, "structure_is_from": "Alexandria"}, {"formula": "PtZn", "space_group": "P4/mmm", "share_of_atoms": 0.091, "formation_energy_eV_per_atom": -0.632, "structure_is_from": "the Materials Project"}], "energy_above_that_mixture_meV_per_atom": 84}, "notes_on_the_results": {"notes": ["No lower state came from starting with parallel or opposed spins."]}, "run_times": {"relaxation_and_ground_state": ["The learned potential PET-MAD, first guess at the structure, which DFT may not use (11 atoms): 12 s on 4 vCPUs (AMD EPYC).", "Our DFT code, r²SCAN single point, 2 runs (11 atoms): 21 s (200 k-points, light settings) and 30 s (72 k-points, spin-polarised) on 4 vCPUs (Intel Xeon).", "Our DFT code, r²SCAN single point, 12 runs (11 atoms): from 6 s to 22 s (both of those: 200 k-points, spin-polarised, light settings) on 16 vCPUs, summing to 2.3 min.", "Our DFT code, r²SCAN relaxation (11 atoms, 240 k-points, 6 steps): 30 s on 16 vCPUs (Intel Xeon).", "Our DFT code, r²SCAN single point with band energies (11 atoms, 315 k-points, bands at 404 k-points): 39 s on 16 vCPUs (Intel Xeon).", "Our DFT code, r²SCAN single point with density of states (11 atoms, 135 k-points, 1,080-point k-mesh for the density of states): 9 s on 16 vCPUs (Intel Xeon).", "Our DFT code, r²SCAN+SOC single point with density of states (11 atoms, 135 k-points, 1,080-point k-mesh for the density of states): 65 s on 16 vCPUs (Intel Xeon).", "Together these used 79 vCPU-minutes."]}}